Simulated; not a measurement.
{"series": "Guests between the atoms in BP (F-43m)", "what_changes": "the guest", "about": "These values are gathered from the members' own records, and the series may have further members that aren't given here. A pair of members is compared in the methods that have both. The methods disagree on it if two put it in opposite orders, each by more than any stated margin, and it's otherwise too close to tell if one is within that margin. Signs are counted likewise. A percentage is null where the mean size is within the margin. Agreement between methods doesn't show that they're right.", "quantities": [{"quantity": "the donor level, at which it stops being positive, in eV below the conduction-band bottom", "methods_and_checks": ["Each member is one guest atom in a supercell at one k-point, corrected for the cell's size, and usually by a larger cell in r²SCAN, which in narrow gaps has four. With VASP its structures were searched for in PBEsol and relaxed in r²SCAN, with rVV10 where that is named. The hybrids HSE06 and DD-RSH-CAM, in our DFT code, start mainly from those and from each other's, and r²SCAN's levels are set against HSE06's band edges, so the three aren't independent. Spin–orbit coupling is left out. Where an element has several sites, members may be on different ones. A value that isn't settled is left out, and the members' own records have further doubts. On 104 measured levels r²SCAN was 14% of the gap off on average, which passed our mark. It missed on 3d metals on a site and in Ge. On 105 measured levels HSE06 was 13% of the gap off on average, which passed our mark. It missed on 3d metals on a site, on interstitials and in Ge. On 98 measured levels DD-RSH-CAM was 16% of the gap off on average, which passed our mark. It missed on 3d metals on a site, on interstitials, in Ge, on single acceptors, on interstitial hydrogen and on 3d metals. The tests of the method as it's run here weren't blind: the calculation, and our rules for which values count, were refined after results on those cases had been seen, though nothing was fitted to them. In earlier blind tests against measurement, all three passed our mark on hydrogen and missed it on single donors, and r²SCAN passed it on 3d metals and missed it on single acceptors. A level in the gap is never negative, so the tally of signs says nothing here."], "members": [{"member": "H", "note": "It isn't settled in r²SCAN.", "HSE06": 1.0, "DD-RSH-CAM": 0.97}, {"member": "Li", "note": "A hydrogen-like model gives it in each method.", "r²SCAN": 0.06, "HSE06": 0.06, "DD-RSH-CAM": 0.06}, {"member": "C", "r²SCAN": 0.91, "HSE06": 1.02, "DD-RSH-CAM": 0.98}, {"member": "N", "note": "It is (+1/−1) in each method.", "r²SCAN": 0.78, "HSE06": 0.83, "DD-RSH-CAM": 0.8}, {"member": "O", "note": "None is counted, though there may be one, in each method."}, {"member": "F", "r²SCAN": 0.83, "HSE06": 0.83, "DD-RSH-CAM": 0.81}, {"member": "Na", "note": "A hydrogen-like model gives it in each method.", "r²SCAN": 0.06, "HSE06": 0.06, "DD-RSH-CAM": 0.06}, {"member": "Si", "note": "It was also given starting structures that our other runs suggested, which other members may have lacked. At a charge of +2, +1, 0 and −1 it has taken one B's site in r²SCAN, so the atom without a site is the host's.", "r²SCAN": 0.64, "HSE06": 0.78, "DD-RSH-CAM": 0.75}, {"member": "Cl", "r²SCAN": 0.59, "HSE06": 0.58, "DD-RSH-CAM": 0.57}, {"member": "Ar", "note": "Its charges are probably the host's.", "r²SCAN": 1.1, "HSE06": 1.25, "DD-RSH-CAM": 1.22}, {"member": "Ti", "r²SCAN": 0.61, "HSE06": 0.61, "DD-RSH-CAM": 0.6}, {"member": "Cr", "r²SCAN": 1.21, "HSE06": 1.18, "DD-RSH-CAM": 0.47}, {"member": "Mn", "r²SCAN": 1.12, "HSE06": 0.96, "DD-RSH-CAM": 0.61}, {"member": "Fe", "r²SCAN": 1.49, "HSE06": 1.35, "DD-RSH-CAM": 0.81}, {"member": "Co", "note": "It isn't settled in DD-RSH-CAM.", "r²SCAN": 0.99, "HSE06": 0.8}, {"member": "Ni", "note": "None is counted, though there may be one, in r²SCAN.", "HSE06": 1.72, "DD-RSH-CAM": 0.85}, {"member": "Cu", "note": "A hydrogen-like model gives it in each method.", "r²SCAN": 0.06, "HSE06": 0.06, "DD-RSH-CAM": 0.06}, {"member": "As", "note": "It is (+2/0) in r²SCAN. It was also given starting structures that our other runs suggested, which other members may have lacked. At a charge of +3 and +2 it has taken one B's site in r²SCAN, so the atom without a site is the host's. At a charge of 0 and −1 it has taken one P's site in r²SCAN, so the atom without a site is the host's.", "r²SCAN": 1.46, "HSE06": 1.51, "DD-RSH-CAM": 1.47}, {"member": "Mo", "r²SCAN": 1.2, "HSE06": 1.27, "DD-RSH-CAM": 1.24}, {"member": "Ru", "r²SCAN": 1.19, "HSE06": 1.3, "DD-RSH-CAM": 1.31}, {"member": "Pd", "r²SCAN": 1.59, "HSE06": 1.79, "DD-RSH-CAM": 1.75}, {"member": "Ag", "note": "A hydrogen-like model gives it in each method.", "r²SCAN": 0.06, "HSE06": 0.06, "DD-RSH-CAM": 0.06}, {"member": "Ta", "r²SCAN": 0.74, "HSE06": 0.8, "DD-RSH-CAM": 0.81}, {"member": "W", "r²SCAN": 1.16, "HSE06": 1.21, "DD-RSH-CAM": 1.2}, {"member": "Pt", "r²SCAN": 1.43, "HSE06": 1.58, "DD-RSH-CAM": 1.54}, {"member": "Au", "note": "It is (+1/−1) in each method. It was also given starting structures that our other runs suggested, which other members may have lacked. At a charge of −1 it has taken one B's site in r²SCAN, so the atom without a site is the host's.", "r²SCAN": 0.79, "HSE06": 0.82, "DD-RSH-CAM": 0.7}], "agreement": {"margin": 0.05, "all methods": {"on_each_member's_sign": {"agree": 25, "disagree": 0}, "on_each_pair's_order": {"agree": 217, "disagree": 33, "too_close_to_tell": 48}}, "DD-RSH-CAM against HSE06": {"on_each_member's_sign": {"agree": 24, "disagree": 0}, "on_each_pair's_order": {"agree": 213, "disagree": 28, "too_close_to_tell": 35}, "mean_difference": -0.122, "mean_absolute_difference_as_percent_of_the_mean_size": 13.1, "mean_absolute_difference_in_changes_between_members_as_percent_of_their_mean_size": 33.5}, "r²SCAN against HSE06": {"on_each_member's_sign": {"agree": 23, "disagree": 0}, "on_each_pair's_order": {"agree": 211, "disagree": 4, "too_close_to_tell": 38}, "mean_difference": -0.0278, "mean_absolute_difference_as_percent_of_the_mean_size": 8.2, "mean_absolute_difference_in_changes_between_members_as_percent_of_their_mean_size": 19.0}}}, {"quantity": "the acceptor level, at which it turns negative, in eV above the valence-band top", "methods_and_checks": ["Each member is one guest atom in a supercell at one k-point, corrected for the cell's size, and usually by a larger cell in r²SCAN, which in narrow gaps has four. With VASP its structures were searched for in PBEsol and relaxed in r²SCAN, with rVV10 where that is named. The hybrids HSE06 and DD-RSH-CAM, in our DFT code, start mainly from those and from each other's, and r²SCAN's levels are set against HSE06's band edges, so the three aren't independent. Spin–orbit coupling is left out. Where an element has several sites, members may be on different ones. A value that isn't settled is left out, and the members' own records have further doubts. On 104 measured levels r²SCAN was 14% of the gap off on average, which passed our mark. It missed on 3d metals on a site and in Ge. On 105 measured levels HSE06 was 13% of the gap off on average, which passed our mark. It missed on 3d metals on a site, on interstitials and in Ge. On 98 measured levels DD-RSH-CAM was 16% of the gap off on average, which passed our mark. It missed on 3d metals on a site, on interstitials, in Ge, on single acceptors, on interstitial hydrogen and on 3d metals. The tests of the method as it's run here weren't blind: the calculation, and our rules for which values count, were refined after results on those cases had been seen, though nothing was fitted to them. In earlier blind tests against measurement, all three passed our mark on hydrogen and missed it on single donors, and r²SCAN passed it on 3d metals and missed it on single acceptors. A level in the gap is never negative, so the tally of signs says nothing here."], "members": [{"member": "H", "note": "It isn't settled in r²SCAN.", "HSE06": 1.33, "DD-RSH-CAM": 1.29}, {"member": "Li", "note": "None was found in each method."}, {"member": "C", "r²SCAN": 1.68, "HSE06": 1.64, "DD-RSH-CAM": 1.59}, {"member": "N", "note": "It is (+1/−1) in each method.", "r²SCAN": 1.18, "HSE06": 1.13, "DD-RSH-CAM": 1.15}, {"member": "O", "note": "None is counted, though there may be one, in each method."}, {"member": "F", "r²SCAN": 1.71, "HSE06": 1.59, "DD-RSH-CAM": 1.67}, {"member": "Na", "note": "None was found in each method."}, {"member": "Mg", "note": "None is counted, though there may be one, in r²SCAN. It isn't settled in HSE06 and DD-RSH-CAM."}, {"member": "Si", "note": "None was found in HSE06 and DD-RSH-CAM. It was also given starting structures that our other runs suggested, which other members may have lacked. At a charge of +2, +1, 0 and −1 it has taken one B's site in r²SCAN, so the atom without a site is the host's.", "r²SCAN": 1.95}, {"member": "Cl", "note": "None was found in r²SCAN.", "HSE06": 1.89, "DD-RSH-CAM": 1.9}, {"member": "Ar", "note": "None was found in each method. Its charges are probably the host's."}, {"member": "K", "note": "None is counted, though there may be one, in each method. It was also given starting structures that our other runs suggested, which other members may have lacked."}, {"member": "Ti", "r²SCAN": 1.74, "HSE06": 1.75, "DD-RSH-CAM": 1.71}, {"member": "Cr", "note": "None was found in each method."}, {"member": "Mn", "note": "None was found in DD-RSH-CAM.", "r²SCAN": 1.5, "HSE06": 1.72}, {"member": "Fe", "note": "None was found in each method."}, {"member": "Co", "note": "None is counted, though there may be one, in DD-RSH-CAM.", "r²SCAN": 1.53, "HSE06": 1.86}, {"member": "Ni", "note": "None is counted, though there may be one, in each method."}, {"member": "Cu", "note": "None was found in each method."}, {"member": "Zn", "note": "None is counted, though there may be one, in r²SCAN. It isn't settled in HSE06 and DD-RSH-CAM."}, {"member": "As", "note": "It was also given starting structures that our other runs suggested, which other members may have lacked. At a charge of +3 and +2 it has taken one B's site in r²SCAN, so the atom without a site is the host's. At a charge of 0 and −1 it has taken one P's site in r²SCAN, so the atom without a site is the host's.", "r²SCAN": 1.15, "HSE06": 1.01, "DD-RSH-CAM": 1.05}, {"member": "Mo", "note": "None was found in each method."}, {"member": "Ru", "r²SCAN": 1.71, "HSE06": 1.68, "DD-RSH-CAM": 1.72}, {"member": "Pd", "note": "None is counted, though there may be one, in each method."}, {"member": "Ag", "note": "None was found in each method."}, {"member": "Ta", "r²SCAN": 1.58, "HSE06": 1.55, "DD-RSH-CAM": 1.54}, {"member": "W", "note": "None was found in each method."}, {"member": "Pt", "note": "None is counted, though there may be one, in each method."}, {"member": "Au", "note": "It is (+1/−1) in each method. It was also given starting structures that our other runs suggested, which other members may have lacked. At a charge of −1 it has taken one B's site in r²SCAN, so the atom without a site is the host's.", "r²SCAN": 1.17, "HSE06": 1.14, "DD-RSH-CAM": 1.25}], "agreement": {"margin": 0.05, "all methods": {"on_each_member's_sign": {"agree": 12, "disagree": 0}, "on_each_pair's_order": {"agree": 40, "disagree": 7, "too_close_to_tell": 15}}, "r²SCAN against HSE06": {"on_each_member's_sign": {"agree": 10, "disagree": 0}, "on_each_pair's_order": {"agree": 25, "disagree": 7, "too_close_to_tell": 13}, "mean_difference": -0.012, "mean_absolute_difference_as_percent_of_the_mean_size": 6.6, "mean_absolute_difference_in_changes_between_members_as_percent_of_their_mean_size": 45.3}, "DD-RSH-CAM against HSE06": {"on_each_member's_sign": {"agree": 10, "disagree": 0}, "on_each_pair's_order": {"agree": 36, "disagree": 0, "too_close_to_tell": 9}, "mean_difference": 0.016, "mean_absolute_difference_as_percent_of_the_mean_size": 3.0, "mean_absolute_difference_in_changes_between_members_as_percent_of_their_mean_size": 17.8}}}, {"quantity": "formation energy from the elements at 0 K, with the Fermi level in mid-gap, in eV", "methods_and_checks": ["The guest comes from its element at 0 K, and any atom that it replaces returns to its own, so no compound limits their chemical potentials. The Fermi level is in the middle of HSE06's gap, and each method has its own lowest charge there. The elements have r²SCAN's structures and magnetic orders in each method, but for weak moments and moves worth under 0.05 eV, and any change that r²SCAN found in a larger supercell is added in each. Unless it's noted otherwise, the r²SCAN and rev-vdW-DF2 values are VASP's, shifted by our DFT code's difference from it on single points in r²SCAN. The HSE06 value comes from the same code and supercells as its levels, with no dispersion forces. The rev-vdW-DF2 value comes from single points in VASP on r²SCAN's structures and spins, at each charge within 0.5 eV of the lowest in r²SCAN. HSE06's and rev-vdW-DF2's formation energies haven't been checked against measurements."], "members": [{"member": "H", "HSE06": 2.67}, {"member": "Li", "r²SCAN": 1.17, "HSE06": 1.19, "rev-vdW-DF2": 1.26}, {"member": "C", "note": "The charge in mid-gap is +1 in r²SCAN, 0 in HSE06, 0 in rev-vdW-DF2.", "r²SCAN": 5.65, "HSE06": 5.78, "rev-vdW-DF2": 5.6}, {"member": "N", "r²SCAN": 3.65, "HSE06": 3.8, "rev-vdW-DF2": 3.63}, {"member": "O", "r²SCAN": -0.02, "HSE06": 0.05, "rev-vdW-DF2": -0.11}, {"member": "F", "r²SCAN": 1.52, "HSE06": 1.68, "rev-vdW-DF2": 1.54}, {"member": "Na", "r²SCAN": 5.21, "HSE06": 5.37, "rev-vdW-DF2": 5.33}, {"member": "Mg", "r²SCAN": 5.17, "rev-vdW-DF2": 5.32}, {"member": "Si", "note": "It was also given starting structures that our other runs suggested, which other members may have lacked. At a charge of +2, +1, 0 and −1 it has taken one B's site in r²SCAN, so the atom without a site is the host's.", "r²SCAN": 7.48, "HSE06": 7.52, "rev-vdW-DF2": 7.35}, {"member": "Cl", "r²SCAN": 7.61, "HSE06": 7.61, "rev-vdW-DF2": 7.19}, {"member": "Ar", "note": "Its charges are probably the host's.", "r²SCAN": 12.62, "HSE06": 12.54, "rev-vdW-DF2": 11.8}, {"member": "K", "note": "It was also given starting structures that our other runs suggested, which other members may have lacked.", "r²SCAN": 10.89, "rev-vdW-DF2": 10.37}, {"member": "Ti", "note": "HSE06's value rests on elemental Ti, and a hybrid is poorly suited to a metal with partly filled d bands.", "r²SCAN": 4.35, "HSE06": 4.24, "rev-vdW-DF2": 4.38}, {"member": "Cr", "note": "HSE06's value rests on elemental Cr, and a hybrid is poorly suited to a magnetic metal.", "r²SCAN": 4.11, "HSE06": 4.43, "rev-vdW-DF2": 3.72}, {"member": "Mn", "note": "The charge in mid-gap is 0 in r²SCAN, +1 in HSE06, +1 in rev-vdW-DF2. HSE06's value rests on elemental Mn, and a hybrid is poorly suited to a magnetic metal.", "r²SCAN": 3.75, "HSE06": 4.0, "rev-vdW-DF2": 3.54}, {"member": "Fe", "note": "HSE06's value rests on elemental Fe, and a hybrid is poorly suited to a magnetic metal.", "r²SCAN": 3.33, "HSE06": 3.45, "rev-vdW-DF2": 3.14}, {"member": "Co", "note": "The charge in mid-gap is 0 in r²SCAN, +1 in HSE06, 0 in rev-vdW-DF2. HSE06's value rests on elemental Co, and a hybrid is poorly suited to a magnetic metal.", "r²SCAN": 3.29, "HSE06": 2.98, "rev-vdW-DF2": 3.18}, {"member": "Ni", "note": "HSE06's value rests on elemental Ni, and a hybrid is poorly suited to a magnetic metal.", "r²SCAN": 2.8, "HSE06": 2.67, "rev-vdW-DF2": 2.77}, {"member": "Cu", "r²SCAN": 4.0, "HSE06": 3.98, "rev-vdW-DF2": 4.1}, {"member": "Zn", "r²SCAN": 6.17, "rev-vdW-DF2": 6.36}, {"member": "As", "note": "It was also given starting structures that our other runs suggested, which other members may have lacked. At a charge of +3 and +2 it has taken one B's site in r²SCAN, so the atom without a site is the host's. At a charge of 0 and −1 it has taken one P's site in r²SCAN, so the atom without a site is the host's.", "r²SCAN": 8.66, "HSE06": 8.55, "rev-vdW-DF2": 8.36}, {"member": "Mo", "note": "HSE06's value rests on elemental Mo, and a hybrid is poorly suited to a metal with partly filled d bands.", "r²SCAN": 6.1, "HSE06": 5.98, "rev-vdW-DF2": 5.91}, {"member": "Ru", "note": "HSE06's value rests on elemental Ru, and a hybrid is poorly suited to a metal with partly filled d bands.", "r²SCAN": 5.54, "HSE06": 5.21, "rev-vdW-DF2": 5.62}, {"member": "Pd", "note": "HSE06's value rests on elemental Pd, and a hybrid is poorly suited to a metal with partly filled d bands.", "r²SCAN": 5.72, "HSE06": 5.35, "rev-vdW-DF2": 5.59}, {"member": "Ag", "r²SCAN": 8.03, "HSE06": 7.99, "rev-vdW-DF2": 7.88}, {"member": "Ta", "note": "HSE06's value rests on elemental Ta, and a hybrid is poorly suited to a metal with partly filled d bands.", "r²SCAN": 6.91, "HSE06": 7.0, "rev-vdW-DF2": 6.84}, {"member": "W", "note": "HSE06's value rests on elemental W, and a hybrid is poorly suited to a metal with partly filled d bands.", "r²SCAN": 7.04, "HSE06": 7.09, "rev-vdW-DF2": 6.91}, {"member": "Pt", "note": "HSE06's value rests on elemental Pt, and a hybrid is poorly suited to a metal with partly filled d bands.", "r²SCAN": 6.66, "HSE06": 6.36, "rev-vdW-DF2": 6.61}, {"member": "Au", "note": "It was also given starting structures that our other runs suggested, which other members may have lacked. At a charge of −1 it has taken one B's site in r²SCAN, so the atom without a site is the host's.", "r²SCAN": 8.83, "HSE06": 8.82, "rev-vdW-DF2": 8.7}], "agreement": {"margin": 0.1, "all methods": {"on_each_member's_sign": {"agree": 27, "disagree": 0, "too_close_to_tell": 1}, "on_each_pair's_order": {"agree": 363, "disagree": 4, "too_close_to_tell": 11}}, "rev-vdW-DF2 against r²SCAN": {"on_each_member's_sign": {"agree": 27, "disagree": 0, "too_close_to_tell": 1}, "on_each_pair's_order": {"agree": 367, "disagree": 2, "too_close_to_tell": 9}, "mean_difference": -0.12, "mean_absolute_difference_as_percent_of_the_mean_size": 3.1, "mean_absolute_difference_in_changes_between_members_as_percent_of_their_mean_size": 7.3}, "HSE06 against r²SCAN": {"on_each_member's_sign": {"agree": 24, "disagree": 0, "too_close_to_tell": 1}, "on_each_pair's_order": {"agree": 291, "disagree": 2, "too_close_to_tell": 7}, "mean_difference": -0.0148, "mean_absolute_difference_as_percent_of_the_mean_size": 2.6, "mean_absolute_difference_in_changes_between_members_as_percent_of_their_mean_size": 6.5}}}, {"quantity": "its charge with the Fermi level in mid-gap", "methods_and_checks": ["Each member is one guest atom in a supercell at one k-point, corrected for the cell's size, and usually by a larger cell in r²SCAN, which in narrow gaps has four. With VASP its structures were searched for in PBEsol and relaxed in r²SCAN, with rVV10 where that is named. The hybrids HSE06 and DD-RSH-CAM, in our DFT code, start mainly from those and from each other's, and r²SCAN's levels are set against HSE06's band edges, so the three aren't independent. Spin–orbit coupling is left out. Where an element has several sites, members may be on different ones. A value that isn't settled is left out, and the members' own records have further doubts. On 104 measured levels r²SCAN was 14% of the gap off on average, which passed our mark. It missed on 3d metals on a site and in Ge. On 105 measured levels HSE06 was 13% of the gap off on average, which passed our mark. It missed on 3d metals on a site, on interstitials and in Ge. On 98 measured levels DD-RSH-CAM was 16% of the gap off on average, which passed our mark. It missed on 3d metals on a site, on interstitials, in Ge, on single acceptors, on interstitial hydrogen and on 3d metals. The tests of the method as it's run here weren't blind: the calculation, and our rules for which values count, were refined after results on those cases had been seen, though nothing was fitted to them. In earlier blind tests against measurement, all three passed our mark on hydrogen and missed it on single donors, and r²SCAN passed it on 3d metals and missed it on single acceptors. In the tallies, a charge of 0 or two equal charges count as too close to tell."], "members": [{"member": "H", "HSE06": 0.0, "DD-RSH-CAM": 1.0}, {"member": "Li", "r²SCAN": 1.0, "HSE06": 1.0, "DD-RSH-CAM": 1.0}, {"member": "C", "r²SCAN": 1.0, "HSE06": 0.0, "DD-RSH-CAM": 1.0}, {"member": "N", "r²SCAN": 1.0, "HSE06": 1.0, "DD-RSH-CAM": 1.0}, {"member": "O", "r²SCAN": 0.0, "HSE06": 0.0, "DD-RSH-CAM": 0.0}, {"member": "F", "r²SCAN": 1.0, "HSE06": 1.0, "DD-RSH-CAM": 1.0}, {"member": "Na", "r²SCAN": 1.0, "HSE06": 1.0, "DD-RSH-CAM": 1.0}, {"member": "Mg", "r²SCAN": 2.0}, {"member": "Si", "note": "It was also given starting structures that our other runs suggested, which other members may have lacked. At a charge of +2, +1, 0 and −1 it has taken one B's site in r²SCAN, so the atom without a site is the host's.", "r²SCAN": 1.0, "HSE06": 1.0, "DD-RSH-CAM": 1.0}, {"member": "Cl", "r²SCAN": 1.0, "HSE06": 1.0, "DD-RSH-CAM": 1.0}, {"member": "Ar", "note": "Its charges are probably the host's.", "r²SCAN": 0.0, "HSE06": 0.0, "DD-RSH-CAM": 0.0}, {"member": "K", "note": "It was also given starting structures that our other runs suggested, which other members may have lacked.", "r²SCAN": 1.0}, {"member": "Ti", "r²SCAN": 1.0, "HSE06": 1.0, "DD-RSH-CAM": 1.0}, {"member": "Cr", "r²SCAN": 0.0, "HSE06": 0.0, "DD-RSH-CAM": 1.0}, {"member": "Mn", "r²SCAN": 0.0, "HSE06": 1.0, "DD-RSH-CAM": 1.0}, {"member": "Fe", "r²SCAN": 0.0, "HSE06": 0.0, "DD-RSH-CAM": 1.0}, {"member": "Co", "r²SCAN": 0.0, "HSE06": 1.0}, {"member": "Ni", "r²SCAN": 0.0, "HSE06": 0.0, "DD-RSH-CAM": 1.0}, {"member": "Cu", "r²SCAN": 1.0, "HSE06": 1.0, "DD-RSH-CAM": 1.0}, {"member": "Zn", "r²SCAN": 2.0}, {"member": "As", "note": "It was also given starting structures that our other runs suggested, which other members may have lacked. At a charge of +3 and +2 it has taken one B's site in r²SCAN, so the atom without a site is the host's. At a charge of 0 and −1 it has taken one P's site in r²SCAN, so the atom without a site is the host's.", "r²SCAN": 0.0, "HSE06": 0.0, "DD-RSH-CAM": 0.0}, {"member": "Mo", "r²SCAN": 0.0, "HSE06": 0.0, "DD-RSH-CAM": 0.0}, {"member": "Ru", "r²SCAN": 0.0, "HSE06": 0.0, "DD-RSH-CAM": 0.0}, {"member": "Pd", "r²SCAN": 0.0, "HSE06": 0.0, "DD-RSH-CAM": 0.0}, {"member": "Ag", "r²SCAN": 1.0, "HSE06": 1.0, "DD-RSH-CAM": 1.0}, {"member": "Ta", "r²SCAN": 1.0, "HSE06": 1.0, "DD-RSH-CAM": 1.0}, {"member": "W", "r²SCAN": 0.0, "HSE06": 0.0, "DD-RSH-CAM": 0.0}, {"member": "Pt", "r²SCAN": 0.0, "HSE06": 0.0, "DD-RSH-CAM": 0.0}, {"member": "Au", "note": "It was also given starting structures that our other runs suggested, which other members may have lacked. At a charge of −1 it has taken one B's site in r²SCAN, so the atom without a site is the host's.", "r²SCAN": 1.0, "HSE06": 1.0, "DD-RSH-CAM": 1.0}], "agreement": {"all methods": {"on_each_member's_sign": {"agree": 11, "disagree": 0, "too_close_to_tell": 15}, "on_each_pair's_order": {"agree": 88, "disagree": 2, "too_close_to_tell": 234}}, "HSE06 against r²SCAN": {"on_each_member's_sign": {"agree": 11, "disagree": 0, "too_close_to_tell": 14}, "on_each_pair's_order": {"agree": 121, "disagree": 2, "too_close_to_tell": 177}, "mean_difference": 0.04, "mean_absolute_difference_as_percent_of_the_mean_size": 25.0, "mean_absolute_difference_in_changes_between_members_as_percent_of_their_mean_size": 44.9}, "DD-RSH-CAM against r²SCAN": {"on_each_member's_sign": {"agree": 12, "disagree": 0, "too_close_to_tell": 12}, "on_each_pair's_order": {"agree": 96, "disagree": 0, "too_close_to_tell": 180}, "mean_difference": 0.167, "mean_absolute_difference_as_percent_of_the_mean_size": 33.3, "mean_absolute_difference_in_changes_between_members_as_percent_of_their_mean_size": 55.6}}}, {"quantity": "the distance from the guest to its nearest atom at that charge, in Å", "methods_and_checks": ["It is VASP's, in the first supercell, after a search in PBEsol, and wasn't checked against measurement. Each functional relaxes from the last one's structure, and stops once it's predicted to gain under 8 meV more (16 in r²SCAN, after its first step), so distances may be a few hundredths of an Å off its own minimum, or still the last one's."], "members": [{"member": "Li", "r²SCAN": 2.0}, {"member": "C", "r²SCAN": 1.44}, {"member": "N", "r²SCAN": 1.41}, {"member": "O", "r²SCAN": 1.38}, {"member": "F", "r²SCAN": 1.46}, {"member": "Na", "r²SCAN": 2.08}, {"member": "Mg", "r²SCAN": 2.07}, {"member": "Si", "note": "It was also given starting structures that our other runs suggested, which other members may have lacked. At a charge of +2, +1, 0 and −1 it has taken one B's site in r²SCAN, so the atom without a site is the host's.", "r²SCAN": 2.1}, {"member": "Cl", "r²SCAN": 1.71}, {"member": "Ar", "note": "Its charges are probably the host's.", "r²SCAN": 1.91}, {"member": "K", "note": "It was also given starting structures that our other runs suggested, which other members may have lacked.", "r²SCAN": 2.33}, {"member": "Ti", "r²SCAN": 2.07}, {"member": "Cr", "r²SCAN": 2.01}, {"member": "Mn", "r²SCAN": 2.02}, {"member": "Fe", "r²SCAN": 2.03}, {"member": "Co", "r²SCAN": 2.03}, {"member": "Ni", "r²SCAN": 2.02}, {"member": "Cu", "r²SCAN": 2.04}, {"member": "Zn", "r²SCAN": 2.05}, {"member": "As", "note": "It was also given starting structures that our other runs suggested, which other members may have lacked. At a charge of +3 and +2 it has taken one B's site in r²SCAN, so the atom without a site is the host's. At a charge of 0 and −1 it has taken one P's site in r²SCAN, so the atom without a site is the host's.", "r²SCAN": 2.04}, {"member": "Mo", "r²SCAN": 2.07}, {"member": "Ru", "r²SCAN": 2.1}, {"member": "Pd", "r²SCAN": 2.06}, {"member": "Ag", "r²SCAN": 2.09}, {"member": "Ta", "r²SCAN": 2.09}, {"member": "W", "r²SCAN": 2.08}, {"member": "Pt", "r²SCAN": 2.01}, {"member": "Au", "note": "It was also given starting structures that our other runs suggested, which other members may have lacked. At a charge of −1 it has taken one B's site in r²SCAN, so the atom without a site is the host's.", "r²SCAN": 2.01}]}]}